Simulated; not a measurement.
{"formula": "Mg2CoRh5B2", "space_group": "P4/mbm", "property": "magnetic moments under pressure", "method": {"name": "r²SCAN, from cells of slightly less and more volume with the shape and atoms relaxed, at 0 K", "program": "dft", "known_error": "In our tests of r²SCAN on three strongly magnetic metals, the net moment's fall with pressure was within 12% of the measured one in two of them, but three times too small in YFe₂, and in 29 crystals whose d ln m/d ln V was 1 or more, another meta-GGA found no magnetic order in half, and typically differed by a factor of two in the rest."}, "notes": ["The remaining notes are on the crystal's structure and ground state.", "r²SCAN can give a metal moments that are too large, or that the real one lacks, and can choose the wrong order."], "caution": "Some of these results are doubtful; see the notes after them.", "structure": {"cell": {"a": 9.312, "c": 2.901}, "sites": [["Mg", "4g", 0.1761, 0.6761, 0], ["Co", "2a", 0, 0, 0], ["Rh", "2c", 0, 0.5, 0.5], ["Rh", "8j", 0.0712, 0.2151, 0.5], ["B", "4g", 0.3734, 0.8734, 0]], "relaxed_in": "r²SCAN", "starting_structure": "a calculated one from the Materials Cloud three-dimensional crystals database, as copied in the data set Massive Atomic Diversity"}, "values": {"log_moment_slope_with_log_volume": 0.31, "hydrostatic_bulk_modulus_GPa": 197}, "ground_state": {"method": "r²SCAN", "program": "dft", "energy_above_hull_meV_per_atom": 0, "magnetic_order": "ferromagnetic"}, "notes_on_the_results": {"notes": ["With 2% less and more volume (steps of 0.02 in ln V), and the shape and atoms relaxed, in the same magnetic order, the pressure changes by +4.15 and −3.75 GPa, which is a bulk modulus of 197 GPa. Each 1% of volume changes a by 0.36% and c by 0.27%.", "The integral of the spin density's size, which is 0.36 μB per atom, changes by −0.64% when squeezed and by +0.60% when stretched, so d ln m/d ln V is 0.31. The net moment changes by −0.012 and +0.011 μB per formula unit.", "Its elastic constants didn't settle whether the structure is mechanically stable, and these results are for it with its symmetry kept."]}, "run_times": {"this_property": ["r²SCAN relaxation in a fixed cell, 5 runs (20 atoms, 352 k-points, spin-polarised): from 43 s (2 steps) to 86 s (4 steps) on 16 vCPUs (AMD EPYC), summing to 5.3 min."]}}